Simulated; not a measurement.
{"formula": "Ba4Zr3S10", "space_group": "I4/mmm", "property": "dielectric response", "method": {"name": "r²SCAN perturbation theory for the field, and r²SCAN+rVV10 finite displacements for the vibrations, at 0 K", "program": "dft", "known_error": "In our tests against measurements, in r²SCAN, electronic permittivities over 5, in transition metals' compounds, were typically 16% too high (12 crystals), and static ones over 40 were from 6 to 130% too high, the largest worst (8, mostly measured at room temperature)."}, "notes": ["In our tests on crystals that have gaps under 1.5 eV and no Pb or Bi, the electronic permittivity was up to 40% off.", "The indices and the reflectance, at normal incidence, hold well below the gap and above the vibrations, and the polarisability is by Clausius and Mossotti's relation. A single permittivity is a mean over directions, and the single index and the reflectance follow from the mean electronic permittivity. The principal indices are listed lowest first, and the birefringence is their spread.", "Tensors have x along a and y in the plane of a and b, and a Born tensor is that of the atom at its site's listed position, with a row for each direction of the field. An element's sites are numbered in the structure's order.", "The listed frequencies are harmonic, at Γ and transverse, with each degenerate set given once. Stability away from Γ wasn't calculated."], "caution": "Some of these results are doubtful; see the notes after them.", "structure": {"cell": {"a": 5.001, "c": 35.61}, "sites": [["Ba", "4e", 0, 0, 0.3001], ["Ba", "4e", 0, 0, 0.4322], ["Zr", "2a", 0, 0, 0], ["Zr", "4e", 0, 0, 0.143], ["S", "4c", 0, 0.5, 0], ["S", "4e", 0, 0, 0.0705], ["S", "4e", 0, 0, 0.2132], ["S", "8g", 0, 0.5, 0.1392]], "relaxed_in": "r²SCAN+rVV10", "starting_structure": "a calculated one from the Materials Project"}, "values": {"static_permittivity": 62.2, "electronic_permittivity": 7.4, "ionic_permittivity": 54.8, "refractive_index": 2.72, "principal_refractive_indices": [2.65, 2.755, 2.755], "birefringence": 0.105, "reflectance_below_the_gap": 0.214, "electronic_polarisability_Å3_per_formula_unit": 72.4, "static_permittivity_tensor": [[79.4, 0, 0], [0, 79.4, 0], [0, 0, 27.9]], "electronic_permittivity_tensor": [[7.59, 0, 0], [0, 7.59, 0], [0, 0, 7.03]], "born_charges_e": [{"site": "Ba1", "mean": 2.83, "tensor": [[2.52, 0, 0], [0, 2.52, 0], [0, 0, 3.44]]}, {"site": "Ba2", "mean": 2.77, "tensor": [[2.92, 0, 0], [0, 2.92, 0], [0, 0, 2.46]]}, {"site": "Zr1", "mean": 7.42, "tensor": [[7.84, 0, 0], [0, 7.84, 0], [0, 0, 6.58]]}, {"site": "Zr2", "mean": 7.28, "tensor": [[7.71, 0, 0], [0, 7.71, 0], [0, 0, 6.42]]}, {"site": "S1", "mean": -3.45, "tensor": [[-2.29, 0, 0], [0, -6.27, 0], [0, 0, -1.77]]}, {"site": "S2", "mean": -3.27, "tensor": [[-2.24, 0, 0], [0, -2.24, 0], [0, 0, -5.32]]}, {"site": "S3", "mean": -3.07, "tensor": [[-2.14, 0, 0], [0, -2.14, 0], [0, 0, -4.92]]}, {"site": "S4", "mean": -3.4, "tensor": [[-2.26, 0, 0], [0, -6.14, 0], [0, 0, -1.8]]}], "infrared_active_frequencies_cm-1": [32, 57, 65, 67, 79, 88, 99, 110, 115, 138, 150, 221, 300, 344, 348, 394], "permittivity_that_each_adds": [4.19, 13.2, 0.08, 1.58, 11.7, 10.2, 1.3, 4.98, 0.06, 4.23, 0.2, 0.0, 1.09, 0.94, 1.05, 0.05], "other_optical_frequencies_cm-1": [31, 41, 73, 73, 101, 102, 109, 111, 113, 133, 136, 137, 211, 344, 351, 407], "highest_polar_longitudinal_frequency_cm-1": 432}, "ground_state": {"method": "r²SCAN+rVV10", "program": "dft", "energy_above_hull_meV_per_atom": 13, "magnetic_order": "none"}, "notes_on_the_results": {"notes": ["The least direct gap is only 1.09 eV in r²SCAN, whose gaps are usually too narrow, so the electronic permittivity and the figures that follow from it may be too large. In our tests r²SCAN's ε∞ was 7% above measurement in GaAs, but 29% in Cu₂O, whose band edge has d states.", "Of the 54.8 that the ions add to the mean permittivity, 13.2 comes from the vibration at 57 cm⁻¹ (kinetic energy 45% S, 37% Ba and 18% Zr), 11.7 from that at 79 cm⁻¹ (74% S and 26% Zr) and 10.2 from that at 88 cm⁻¹ (56% Zr and 34% S). The lowest vibration that adds 0.1 or more is at 32 cm⁻¹ (74% Ba, 15% Zr and 10% S), and adds 4.19. The polar vibrations' mean frequency, weighted by what each adds and taken over inverse squares, is 66 cm⁻¹.", "The lowest optical vibration's kinetic energy is 61% Ba, 23% Zr and 16% S, and the highest one's 95% S.", "The structure's symmetry forbids piezoelectricity.", "The remaining notes are on the crystal's structure and ground state.", "At its size, the gap in r²SCAN+rVV10 is typically 20 to 40% too narrow, by our tests, and can be under half the real one."]}, "run_times": {"this_property": ["r²SCAN+rVV10 finite-difference Γ-point phonons with their ground state, 2 runs (17 atoms): 96 s (49 k-points) and 3.4 min (200 k-points) on 16 vCPUs (AMD EPYC).", "r²SCAN DFPT permittivity and Born charges with their ground state (17 atoms, 49 k-points, 200-point k-mesh for the density and further k-points of its own for the field's response): 78 s on 16 vCPUs (AMD EPYC).", "Together these used 1.7 vCPU-hours."]}}